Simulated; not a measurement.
{"formula": "CuCrZrS4", "space_group": "Cm", "property": "altermagnetism and spin splitting", "method": {"name": "r²SCAN", "program": "dft", "known_error": "Its classing of a given order agreed with a second analysis for all 137 antiferromagnets in our tests, so it is as sure as the calculated order and structure."}, "notes": ["The remaining notes are on the crystal's structure and ground state.", "r²SCAN can choose the wrong magnetic order, or give one to a crystal that really has none."], "caution": "The crystal's structure or ground state is in some doubt; see the notes after the results.", "structure": {"cell": {"a": 12.549, "b": 3.599, "c": 6.189, "beta": 98.67}, "sites": [["Cu", "2a", 0, 0, 0], ["Cr", "2a", 0.2179, 0, 0.0656], ["Zr", "2a", 0.712, 0, 0.5578], ["S", "2a", 0.0973, 0, 0.7097], ["S", "2a", 0.3265, 0, 0.4224], ["S", "2a", 0.5959, 0, 0.1819], ["S", "2a", 0.8229, 0, 0.9479]], "relaxed_in": "r²SCAN", "starting_structure": "a calculated one from the Alexandria database"}, "values": {"is_altermagnet": false, "largest_spin_moment_within_a_sphere_μB": 2.74}, "ground_state": {"method": "r²SCAN", "program": "dft", "energy_above_hull_meV_per_atom": 52, "magnetic_order": "antiferromagnetic"}, "notes_on_the_results": {"notes": ["In the calculated order, spins are parallel out to 3.60 Å, and opposed in all of the Cr–Cr pairs at 6.19 Å and in none at 6.53 Å. The real crystal's pattern can be another.", "It isn't an altermagnet, since a translation takes one spin's atoms to the other's, which makes the two spins' bands the same at every k-point. None of the orders that were searched is one.", "The remaining notes are on the crystal's structure and ground state.", "The crystal lies 52 meV per atom above another structure of this formula, one from the Materials Project in space group Imma.", "Without a U, the gap in r²SCAN of a compound with moments on an open d shell can be several times too narrow."]}}